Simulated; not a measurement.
{"formula": "TaSi2", "space_group": "P6_222", "property": "dilute substitutional solute", "of": {"solute": "Mo"}, "method": {"name": "r²SCAN supercell, relaxed in a fixed cell and corrected for its strain", "program": "dft", "known_error": "In pure non-magnetic metals, plain r²SCAN missed 22 measured heats of solution by 0.13 eV on average and up to 0.5, 32 changes of volume by 0.6 Å³ and up to 3.8, with transition metals' the worst, and 18 bindings with a vacancy by 0.07 eV and up to 0.2, and all three heats at saturation were 0.3 to 0.7 eV too high; no compound was checked."}, "notes": ["One atom of Mo took the place of one of Ta or Si in a supercell of 72 atoms that repeats every 9.6 Å, and the atoms were relaxed in the fixed cell. Each of two unlike sites was calculated.", "No site between the atoms was calculated. Each relaxation kept its starting symmetry, so a lower form with less would have been missed. Zero-point motion and the entropy of vibrations are left out.", "The values leave out spin–orbit coupling."], "values": {"replaces": "Ta", "heat_of_solution_from_its_element_eV": -1.15, "chemical_potential_of_the_replaced_atom_for_that_heat_from_its_element_eV": -1.38, "heat_of_solution_at_saturation_eV": 0.26, "change_of_volume_Å3_per_solute_atom": -3.1, "strongest_binding_with_a_neighbouring_vacancy_eV": 0.18, "that_vacancy_is_of": "Ta"}, "structure": {"cell": {"a": 4.78, "c": 6.555}, "sites": [["Ta", "3c", 0.5, 0, 0], ["Si", "6i", 0.1583, 0.3166, 0]], "relaxed_in": "r²SCAN", "starting_structure": "a calculated one from the Materials Project"}, "ground_state": {"method": "r²SCAN", "program": "dft", "energy_above_hull_meV_per_atom": 0, "magnetic_order": "none"}, "notes_on_the_results": {"notes": ["Its heat of solution on Ta is −1.15 eV, counted from bcc Mo (space group Im-3m), so dissolving it gives off heat. That is for the growth of the host that favours the solute most, with a chemical potential, counted from the element at 0 K, of −1.38 eV for Ta, in equilibrium with elemental Si. It would be 2.11 eV on Si, in the growth that favours each. So those differences aren't site preferences. In a growth in which the host is poorest in Ta, the Mo prefers the site of Ta to that of Si by 3.48 eV. In a growth in which the host is poorest in Si, the Mo prefers the site of Ta to that of Si by 2.82 eV. At saturation the heat on Ta is 0.26 eV, with chemical potentials, counted from the elements at 0 K, of −0.97 eV for Mo and −0.94 eV for Ta, in equilibrium with solid MoSi₂ from the Materials Project. The higher that is, the less dissolves.", "Relaxing moves the nearest atoms: 10 Si by 0.02 Å inwards on average. By the cell's stress and the host's bulk modulus, each atom of Mo would shrink the crystal by 3.1 Å³, or 21% of a mean atom's volume. The Mo has next to no moment.", "Its binding energy with a vacancy of Ta at 3.24 Å is 0.18 eV, so they attract. There the Mo, which is on Ta, moves 0.01 Å away from the empty site. With other neighbours it is 0.14 eV for Si at 2.60 Å, 0.13 eV for Si at 2.73 Å and 0.07 eV for Si at 2.83 Å. Each is counted from the solute and the vacancy in cells of their own, with every cell corrected for its strain. A lone vacancy takes 2.02 eV on Si and 2.12 eV on Ta, in the growth for which the heat of solution is given."]}, "run_times": {"this_property": ["Choice of a supercell: 3 s on 16 vCPUs (AMD EPYC).", "r²SCAN single point, 3 runs (9 atoms, 1,440 k-points): 17 to 19 s each on 4 vCPUs (AMD EPYC), summing to 53 s.", "r²SCAN single point, 20 runs: from 62 s (71 atoms, 18 k-points, spin-polarised) to 8.9 min (71 atoms, 180 k-points) on 16 vCPUs, summing to 51 min.", "r²SCAN relaxation in a fixed cell, 16 runs (18 k-points): from 38 s (72 atoms, 4 steps) to 88 s (71 atoms, 6 steps) on 16 vCPUs (AMD EPYC), summing to 15 min.", "Together these used 18 vCPU-hours.", "Its runs, timed or not, include those on the perfect crystal, but not any shared ones behind its elements' energies and its competing phases."]}}